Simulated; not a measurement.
{"formula": "Mg3PdGa", "space_group": "Pmmn", "property": "relaxed structure and formation energy", "method": {"name": "r²SCAN", "program": "dft", "known_error": "On alloys and other crystals with few anions or none in our tests, it missed measured formation enthalpies by 0.05 eV per atom and volumes by 1.5% on average. Its competing phases and elements may have used any of our builds. Put on one zero, their energies agreed within 0.13 meV per atom in nine of ten, but about one magnetic run in fifty ended in another state."}, "notes": ["A learned potential took the relaxation's first steps, and DFT finished it. No distortion of lower symmetry was looked for, except any that an order of spins or orbitals brings, so the crystal may be unstable against one.", "The hull is built from a list of measured and predicted phases of these elements, in the same method. Most of those were relaxed by a learned potential and then loosely by DFT, which in a few left the potential's cell as it was.", "In our tests the cohesive energies of 22 transition metals missed by 0.4 eV per atom on average, and a compound carries its elements' errors in proportion.", "The states at the Fermi level are averaged over about 0.1 eV.", "A label such as Mg1 counts that element's sites, in the structure's order.", "The formation energy is relative to hcp Mg, fcc Pd (ferromagnetic in r²SCAN, unlike the real metal; the moments lower that metal by about 10 meV per Pd atom) and α-Ga.", "Our list of phases has no other structure of this formula, so none was compared."], "structure": {"origin_choice": 2, "cell": {"a": 4.435, "b": 7.75, "c": 5.449}, "sites": [["Mg", "2a", 0.25, 0.25, 0.2449], ["Mg", "4e", 0.25, 0.0562, 0.7306], ["Pd", "2b", 0.25, 0.75, 0.4942], ["Ga", "2b", 0.25, 0.75, 0.0348]], "relaxed_in": "r²SCAN", "before_relaxation": {"source": "a calculated one from the Alexandria database", "space_group": "Pmmn", "origin_choice": 2, "cell": {"a": 4.493, "b": 7.96, "c": 5.39}, "sites": [["Mg", "2a", 0.25, 0.25, 0.2423], ["Mg", "4e", 0.25, 0.0569, 0.7275], ["Pd", "2b", 0.25, 0.75, 0.5008], ["Ga", "2b", 0.25, 0.75, 0.0335]]}}, "values": {"formation_energy_eV_per_atom": -0.391, "energy_above_hull_meV_per_atom": 27, "cohesive_energy_eV_per_atom": 2.81, "band_gap_eV": 0.0, "states_at_fermi_level_per_eV_per_atom": 0.33, "unenhanced_sommerfeld_coefficient_mJ_per_K2_per_mol_of_atoms": 0.78, "density_g_per_cm3": 4.42, "volume_Å3_per_atom": 18.73, "magnetic_order": "none", "dimensions_of_bonding": 3, "is_polar": false, "nearest_neighbours_Å": {"Pd–Ga": 2.5, "Mg–Pd": 2.63}, "neighbours": {"Mg1": "2 Pd at 2.63 Å, 2 Ga at 2.69 Å and 8 Mg (2 at 3.04, 2 at 3.18 and 4 at 3.25 Å)", "Mg2": "3 Pd (1 at 2.70 and 2 at 2.94 Å), 3 Ga (1 at 2.89 and 2 at 2.97 Å) and 5 Mg at 3.00 to 3.25 Å", "Pd": "2 Ga at 2.50 and 2.95 Å and 8 Mg (2 at 2.63, 2 at 2.70 and 4 at 2.94 Å)", "Ga": "2 Pd at 2.50 and 2.95 Å and 8 Mg (2 at 2.69, 2 at 2.89 and 4 at 2.97 Å)"}, "lowest_mixture_of_other_formulas": [{"formula": "Mg4PdGa", "space_group": "I422", "share_of_atoms": 0.6, "formation_energy_eV_per_atom": -0.362, "structure_is_from": "Alexandria"}, {"formula": "Mg2PdGa", "space_group": "P6_3/mmc", "share_of_atoms": 0.4, "formation_energy_eV_per_atom": -0.504, "structure_is_from": "OQMD"}], "energy_above_that_mixture_meV_per_atom": 27}, "notes_on_the_results": {"notes": ["The relaxed crystal is itself among the listed phases, one from Alexandria.", "No moments survive from a start with parallel spins."]}, "run_times": {"relaxation_and_ground_state": ["The learned potential PET-MAD, first guess at the structure, which DFT may not use (10 atoms): 11 s on 4 vCPUs (Intel Xeon).", "r²SCAN single point, 4 runs (10 atoms): from 9 s (180 k-points, light settings) to 20 s (480 k-points) on 4 vCPUs (AMD EPYC), summing to 55 s.", "r²SCAN relaxation, 2 runs (10 atoms): 11 s (224 k-points, 6 steps) and 13 s (480 k-points, 5 steps) on 16 vCPUs (AMD EPYC).", "r²SCAN single point with band energies (10 atoms, 240 k-points, bands at 215 k-points): 10 s on 16 vCPUs (AMD EPYC).", "Together these used 13 vCPU-minutes."]}}